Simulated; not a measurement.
{"material": "amorphous SiO₂/largely crystalline HfO₂ with an oxide layer of 50% Ce and 50% Cs, at 3.6×10¹⁴ cations/cm²", "family": "thinner and thicker dipole layers between amorphous silica and largely crystalline hafnia", "design": {"dopant": "Ce", "codopant": "Cs", "share": 50, "cations": 4}, "added_cations_1e14_per_cm2": {"Ce": 1.81, "Cs": 1.81}, "method": "Learned potentials made this structure. NEP89 quenched the two films, and PET-MAD relaxed them, and then, with every mass set to 25 u, melted the middle of the stack at 5000 K, held it at 3200 K for 4.5 ps, cooled it to 1400 K in 9 ps and then to 100 K, and relaxed it. r²SCAN at 500 eV (PAW, Γ point, dipole correction) then relaxed it for up to 12 steps, towards 0.12 eV/Å. Atoms tagged 0 stayed where the potentials put them, and those tagged 2 moved as one body. The undoped stacks' and crystalline oxides' values were calculated beforehand in the DFT code, with the same PAW files. A threshold shift is the vacuum step of a blank, which is the same stack with a layer of HfO₂, less this stack's. The blank's layer has as many cations as this one. What HSE06 adds to the blank is taken from a blank with eight. No cell was tested for whether bonds still join the silica to the hafnia.", "check_against_measurements": "At this dose the method failed its check. With La, Al and Y, mean shifts from the blank were 0.165 V off, where predicting no shift gives 0.166, though the three came out in the measured order. From the stack with no layer, which wasn't the check's zero, they were 0.05 V off. The measured values were interpolated or scaled from other doses, and the other elements and quantities are unchecked at this one. No measured shift was compared for Ce. No measured shift was compared for Cs.", "limits": "There is no silicon channel, gate metal or fixed charge, and the layer was put at the interface by hand. The potentials have no explicit long-range electrostatics. PET-MAD's energies favour large dipoles more than r²SCAN's do, so it probably exaggerates differences between layers. The slab's free faces can set its gap. The melt's height is fixed by an assumed volume for each oxide, which the added thickness mostly repeats.", "note": "This is one small glass. Its step scatters from glass to glass by 0.6 to 1.2 V, depending on the layer, so only the mean of many is a prediction. A state's shares are as the DFT code divides it among the atoms, and another division would give other shares.", "zero_of_the_shifts": "The blank only adds HfO₂ to HfO₂, which should shift nothing, yet its vacuum step lies 0.21 ± 0.05 V from that of the stack with no layer, for an unknown cause. So the zero of these shifts is unsure by about that much, and those from the blank were mostly more negative than the measured ones.", "threshold_shift_of_all_cells_V": {"mean": -0.886, "standard_error": 0.075, "cells": 119, "mean_from_the_stack_with_no_layer": -0.658}, "r2SCAN": {"vacuum_step_hafnia_less_silica_eV": 0.226, "slab_gap_eV": 1.287, "highest_filled_state_shares": {"O": 0.95, "Si": 0.0, "Hf": 0.04, "Ce": 0.0, "Cs": 0.0}, "lowest_empty_state_shares": {"O": 0.03, "Si": 0.0, "Hf": 0.0, "Ce": 0.97, "Cs": 0.0}, "threshold_shift_V": -1.673, "largest_force_left_eV_per_angstrom": 0.308, "dopants": {"Ce": {"effective_coordination_number": 3.45, "oxygen_bond_angstrom": 2.084, "share_of_its_oxygens_on_Si": 0.12, "share_of_its_oxygens_on_Hf": 0.88}, "Cs": {"effective_coordination_number": 7.01, "oxygen_bond_angstrom": 3.238, "share_of_its_oxygens_on_Si": 0.29, "share_of_its_oxygens_on_Hf": 0.93}}, "Si_O_Si_bridges": 44, "oxygens_on_one_Si": 7, "O_O_bonds": 0}, "structure_from_the_learned_potentials": {"cell_angstrom": [10.5, 10.5, 28.0], "elements": "O Si O O O O Si O O O Si O O Si O O Si Si Si O O Si O O O Si Si O Si O O O Si O O Si Si O O Si O Si O Si O O O O Si Si O O Si O O Si O O Si O O O O O O O Si O O O Si O O O Hf O O O O O Hf O O Hf O O Hf O O O Hf O O O Hf O O O Hf O Hf O O O O O O O O O O O Hf O O Hf Hf Hf O O Hf O O Hf Hf Hf Hf Hf Hf Hf O O O Hf Hf Hf O O O O O O Hf O Ce O O Ce Cs O O O Cs", "tags": "010010001011001101110100101100110100100110001000000100100001011101101111112212221112112212212112212111222112122222112122222121222111111121111212111111111", "positions_angstrom": [[7.891, 5.193, 6.314], [9.392, 1.803, 10.396], [6.822, 0.282, 8.044], [1.609, 0.13, 7.994], [1.932, 1.461, 10.24], [0.536, 1.276, 5.873], [8.693, 3.921, 6.978], [8.406, 7.182, 8.015], [3.319, 9.338, 11.773], [0.491, 7.145, 7.908], [8.99, 4.62, 10.128], [7.866, 1.814, 9.858], [2.058, 3.404, 5.364], [9.74, 7.282, 8.954], [9.773, 6.057, 10.051], [7.211, 9.495, 9.969], [4.563, 2.6, 8.253], [2.282, 8.209, 11.335], [4.073, 6.466, 12.975], [7.668, 4.796, 11.124], [5.439, 8.671, 7.747], [10.146, 9.844, 12.352], [3.94, 5.146, 5.226], [1.858, 6.798, 5.635], [7.376, 6.658, 13.25], [4.308, 0.776, 5.924], [6.869, 6.039, 11.84], [0.824, 8.833, 11.783], [6.03, 9.64, 8.898], [7.02, 7.79, 5.841], [6.535, 5.604, 19.238], [4.166, 1.221, 11.848], [7.302, 1.797, 8.31], [9.55, 8.576, 9.86], [4.41, 7.724, 5.48], [0.564, 7.515, 6.311], [8.167, 8.534, 10.742], [9.622, 7.086, 5.684], [4.414, 2.258, 5.175], [3.146, 2.236, 11.023], [8.69, 8.97, 12.239], [1.221, 1.483, 8.797], [6.127, 2.892, 8.35], [3.434, 6.524, 5.961], [5.243, 5.798, 11.996], [3.928, 3.719, 7.298], [5.436, 10.142, 5.567], [4.317, 1.161, 7.516], [8.194, 6.815, 6.435], [3.628, 3.622, 5.709], [8.135, 2.38, 7.026], [2.697, 6.861, 12.161], [0.884, 2.815, 6.293], [3.536, 6.479, 7.571], [10.144, 1.39, 9.04], [1.424, 10.497, 6.373], [8.848, 4.271, 8.539], [2.868, 0.084, 5.636], [5.616, 8.594, 6.13], [9.745, 3.345, 10.825], [0.703, 9.109, 6.054], [7.24, 7.225, 10.786], [2.517, 3.008, 12.283], [4.829, 10.091, 9.875], [10.112, 3.799, 6.205], [4.018, 2.783, 9.769], [2.583, 6.406, 8.902], [1.507, 2.741, 7.81], [2.116, 5.102, 9.516], [10.402, 10.209, 13.876], [4.647, 10.213, 11.493], [2.444, 7.809, 9.742], [7.036, 2.922, 18.071], [7.668, 9.867, 15.02], [10.263, 0.532, 21.295], [8.516, 9.916, 21.008], [8.425, 10.146, 17.619], [6.764, 9.594, 22.82], [8.514, 7.192, 20.816], [8.511, 1.942, 20.809], [3.251, 4.075, 16.984], [6.124, 7.992, 15.581], [5.494, 0.628, 16.894], [5.013, 8.446, 22.397], [3.233, 6.259, 19.129], [9.384, 1.658, 16.544], [1.512, 8.448, 22.401], [1.512, 4.669, 21.011], [9.618, 8.248, 16.538], [5.012, 9.917, 21.006], [8.512, 3.193, 22.395], [0.697, 3.181, 14.762], [8.513, 4.667, 21.009], [1.125, 0.016, 16.309], [9.227, 8.333, 18.464], [3.264, 1.901, 22.764], [3.267, 7.152, 22.773], [10.304, 0.697, 19.173], [6.763, 5.781, 21.3], [3.374, 0.565, 19.065], [9.691, 10.179, 15.835], [3.664, 2.982, 15.35], [5.01, 4.669, 21.009], [6.76, 7.153, 22.768], [6.762, 1.901, 22.762], [4.699, 8.454, 17.532], [1.81, 2.365, 17.349], [5.009, 7.193, 20.813], [4.239, 3.367, 18.422], [5.01, 1.942, 20.809], [10.259, 1.9, 22.768], [1.512, 9.918, 21.008], [3.262, 0.532, 21.294], [1.509, 7.195, 20.818], [2.344, 7.47, 16.467], [0.1, 3.349, 16.743], [8.514, 8.445, 22.399], [4.151, 7.24, 15.729], [3.261, 9.594, 22.821], [1.509, 1.945, 20.811], [5.011, 3.193, 22.395], [10.264, 9.592, 22.824], [10.26, 7.15, 22.777], [1.54, 6.928, 18.224], [10.262, 5.783, 21.303], [1.538, 0.415, 18.213], [1.511, 3.196, 22.397], [6.764, 0.53, 21.293], [3.261, 5.784, 21.301], [6.535, 9.442, 16.95], [10.063, 6.43, 18.796], [1.445, 5.002, 17.193], [7.19, 7.923, 18.277], [8.501, 1.578, 18.553], [5.129, 6.927, 18.698], [5.122, 1.629, 18.602], [6.762, 4.342, 22.822], [9.641, 3.36, 18.567], [4.668, 5.742, 16.952], [9.07, 4.67, 16.291], [6.772, 0.588, 19.247], [10.262, 4.341, 22.825], [6.728, 8.554, 13.762], [3.261, 4.342, 22.824], [8.184, 4.89, 18.135], [0.827, 8.822, 18.544], [5.903, 9.818, 12.416], [2.216, 2.031, 14.26], [6.723, 2.62, 14.83], [3.66, 5.721, 14.344], [9.797, 0.716, 11.532], [4.691, 7.831, 13.643], [0.186, 6.268, 14.218]]}, "structure_after_r2SCAN": {"cell_angstrom": [10.5, 10.5, 28.0], "elements": "O Si O O O O Si O O O Si O O Si O O Si Si Si O O Si O O O Si Si O Si O O O Si O O Si Si O O Si O Si O Si O O O O Si Si O O Si O O Si O O Si O O O O O O O Si O O O Si O O O Hf O O O O O Hf O O Hf O O Hf O O O Hf O O O Hf O O O Hf O Hf O O O O O O O O O O O Hf O O Hf Hf Hf O O Hf O O Hf Hf Hf Hf Hf Hf Hf O O O Hf Hf Hf O O O O O O Hf O Ce O O Ce Cs O O O Cs", "tags": "010010001011001101110100101100110100100110001000000100100001011101101111112212221112112212212112212111222112122222112122222121222111111121111212111111111", "positions_angstrom": [[7.891, 5.193, 6.314], [9.398, 1.775, 10.394], [6.822, 0.282, 8.044], [1.609, 0.13, 7.994], [1.934, 1.497, 10.24], [0.536, 1.276, 5.873], [8.693, 3.921, 6.978], [8.406, 7.182, 8.015], [3.335, 9.308, 11.779], [0.491, 7.145, 7.908], [9.03, 4.601, 10.115], [7.874, 1.814, 9.852], [2.058, 3.404, 5.364], [9.74, 7.282, 8.954], [9.795, 6.055, 10.048], [7.201, 9.51, 9.976], [4.563, 2.6, 8.253], [2.315, 8.18, 11.298], [4.119, 6.397, 12.871], [7.679, 4.747, 11.04], [5.439, 8.671, 7.747], [10.168, 9.755, 12.27], [3.94, 5.146, 5.226], [1.858, 6.798, 5.635], [7.426, 6.567, 13.122], [4.308, 0.776, 5.924], [6.878, 5.993, 11.725], [0.836, 8.784, 11.624], [6.03, 9.64, 8.898], [7.02, 7.79, 5.841], [6.864, 5.14, 18.942], [4.143, 1.188, 11.846], [7.302, 1.797, 8.31], [9.529, 8.602, 9.8], [4.41, 7.724, 5.48], [0.564, 7.515, 6.311], [8.154, 8.507, 10.689], [9.622, 7.086, 5.684], [4.414, 2.258, 5.175], [3.17, 2.26, 11.01], [8.7, 8.898, 12.178], [1.221, 1.483, 8.797], [6.127, 2.892, 8.35], [3.434, 6.524, 5.961], [5.254, 5.78, 11.828], [3.928, 3.719, 7.298], [5.436, 10.142, 5.567], [4.317, 1.161, 7.516], [8.194, 6.815, 6.435], [3.628, 3.622, 5.709], [8.135, 2.38, 7.026], [2.728, 6.826, 12.099], [0.884, 2.815, 6.293], [3.536, 6.479, 7.571], [10.144, 1.376, 9.029], [1.424, 10.497, 6.373], [8.848, 4.271, 8.539], [2.868, 0.084, 5.636], [5.616, 8.594, 6.13], [9.777, 3.318, 10.812], [0.703, 9.109, 6.054], [7.235, 7.194, 10.673], [2.673, 3.103, 12.26], [4.829, 10.087, 9.876], [10.112, 3.799, 6.205], [4.046, 2.776, 9.76], [2.606, 6.383, 8.907], [1.507, 2.741, 7.81], [2.078, 5.082, 9.473], [10.503, 9.995, 13.782], [4.662, 10.182, 11.502], [2.516, 7.796, 9.706], [7.317, 2.405, 17.83], [7.878, 9.602, 14.95], [10.593, -0.006, 21.005], [8.845, 9.378, 20.718], [8.764, 9.635, 17.497], [7.093, 9.056, 22.53], [8.844, 6.654, 20.526], [8.84, 1.404, 20.518], [3.696, 4.099, 16.968], [6.323, 7.763, 15.464], [5.669, 0.281, 16.586], [5.342, 7.908, 22.107], [3.61, 5.613, 18.804], [9.725, 1.127, 16.359], [1.842, 7.91, 22.11], [1.841, 4.131, 20.72], [9.723, 7.658, 16.379], [5.342, 9.379, 20.715], [8.842, 2.655, 22.104], [1.051, 2.827, 14.598], [8.843, 4.129, 20.718], [1.381, -0.793, 16.194], [9.446, 7.784, 18.335], [3.593, 1.363, 22.474], [3.597, 6.614, 22.483], [10.64, 0.225, 18.917], [7.092, 5.243, 21.009], [3.71, 0.071, 18.816], [9.966, 9.639, 15.731], [4.057, 2.994, 15.294], [5.34, 4.131, 20.719], [7.089, 6.615, 22.478], [7.091, 1.363, 22.472], [4.891, 8.154, 17.407], [2.089, 1.632, 16.942], [5.338, 6.655, 20.523], [4.473, 2.952, 18.225], [5.34, 1.404, 20.518], [10.589, 1.362, 22.477], [1.842, 9.38, 20.718], [3.592, -0.006, 21.003], [1.839, 6.657, 20.528], [2.593, 6.912, 16.484], [0.487, 2.799, 16.604], [8.844, 7.907, 22.109], [4.353, 7.061, 15.618], [3.591, 9.056, 22.53], [1.839, 1.407, 20.52], [5.341, 2.655, 22.104], [10.594, 9.054, 22.534], [10.59, 6.612, 22.486], [1.762, 6.386, 18.218], [10.592, 5.245, 21.012], [1.861, -0.145, 17.99], [1.84, 2.658, 22.106], [7.094, -0.008, 21.002], [3.591, 5.246, 21.011], [6.78, 9.165, 16.881], [10.305, 5.836, 18.629], [1.71, 4.441, 17.169], [7.346, 7.577, 18.188], [8.826, 1.078, 18.334], [5.529, 6.59, 18.472], [5.387, 1.231, 18.335], [7.091, 3.804, 22.532], [9.941, 2.86, 18.354], [5.154, 5.524, 16.665], [9.396, 4.056, 16.015], [7.003, 0.04, 18.906], [10.591, 3.803, 22.534], [6.833, 8.448, 13.686], [3.59, 3.804, 22.534], [8.468, 4.354, 17.812], [0.954, 8.248, 18.448], [5.919, 9.815, 12.427], [2.743, 1.94, 14.204], [7.254, 2.153, 14.601], [3.756, 5.588, 14.202], [9.779, 0.665, 11.516], [4.763, 7.745, 13.565], [0.437, 5.831, 14.139]]}, "run_times": ["melt and quench of 2 cells with the learned potential PET-MAD, 64 runs (153 atoms): 3,071 to 5,132 s each on 4 vCPUs (AMD EPYC, Intel Xeon).", "r²SCAN relaxation, 125 runs (153 atoms): 310 to 4,930 s each on 16 vCPUs (AMD EPYC, Intel Xeon).", "HSE06 single point, 4 runs (153 atoms): 398 to 984 s each on 16 vCPUs (AMD EPYC, Intel Xeon).", "r²SCAN relaxation, with no result as it passed its time limit: 21,604 s on 16 vCPUs (AMD EPYC)."]}